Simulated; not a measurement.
{"formula": "KNa2OsO5", "space_group": "Immm", "property": "magnetic ground state among collinear orders", "method": {"name": "r²SCAN", "program": "dft", "known_error": "On oxides and halides that come out as metals without a U in our tests, it told rightly whether a magnet has a net moment or is an antiferromagnet in 25 of 44, and gave moments to 32 of 38 that have no magnetic order. Its competing phases and elements may have used any of our builds. Put on one zero, their energies agreed within 0.13 meV per atom in nine of ten, but about one magnetic run in fifty ended in another state."}, "notes": ["The moments are spins alone, and a site's is that within a sphere whose radius is about 0.4 of its atom's shortest bond. That holds only a third to three quarters of a 4d or 5d ion's spin.", "A label such as O1 counts that element's sites, in the structure's order.", "The values with spin–orbit coupling rest on a further run, with no atom moved and the spins started along c. All the others leave it out.", "Without a U, r²SCAN can turn an insulating oxide or halide with moments into a metal.", "The magnetic orders were compared without spin–orbit coupling, which is strong on Os, and can change which is lowest.", "r²SCAN can give a metal moments that are too large, or that the real one lacks, and can choose the wrong order."], "caution": "Some of these results are doubtful; see the notes after them.", "values": {"magnetic_order": "antiferromagnetic", "kind_of_order_is_decided_in_this_method": false, "net_moment_μB_per_formula_unit": 0.0, "site_moments_μB": {"Os": [0.31, -0.31], "O1": [0.05, -0.05], "O2": [0.12, -0.12]}, "with_spin_orbit": {"sizes_of_spin_moments_μB": {"Os": 0.28}}, "without_it_on_the_same_k_points": {"sizes_of_spin_moments_μB": {"Os": 0.31}}, "list_of_orders": [{"order": "the ground state's order (spins opposed in none of the Os–Os pairs at 3.81 Å, none at 5.87 Å and all at 6.46 Å)", "energy_meV_per_magnetic_atom": -2.9}, {"order": "spins opposed in none of the Os–Os pairs at 3.81 Å, none at 5.87 Å and half at 6.46 Å", "energy_meV_per_magnetic_atom": -1.5}, {"order": "parallel spins", "energy_meV_per_magnetic_atom": 0}, {"order": "spins opposed in none of the Os–Os pairs at 3.81 Å, all at 5.87 Å and half at 6.46 Å", "energy_meV_per_magnetic_atom": 0.7}, {"order": "spins opposed in all of the Os–Os pairs at 3.81 Å, none at 5.87 Å and half at 6.46 Å", "energy_meV_per_magnetic_atom": 107}]}, "structure": {"cell": {"a": 3.806, "b": 5.866, "c": 10.868}, "sites": [["K", "2a", 0, 0, 0], ["Na", "4j", 0.5, 0, 0.2733], ["Os", "2c", 0.5, 0.5, 0], ["O", "2d", 0.5, 0, 0.5], ["O", "8l", 0, 0.222, 0.3779]], "relaxed_in": "r²SCAN", "starting_structure": "a calculated one from the Alexandria database"}, "ground_state": {"method": "r²SCAN", "program": "dft", "energy_above_hull_meV_per_atom": 45}, "notes_on_the_results": {"notes": ["By their coarse meshes of k-points, the list's energies can be several meV off.", "The magnetic order is undecided, since the lowest states are too close to rank with confidence. One of them has a net moment of 1.0 μB per formula unit, and the values are for another. Spins are parallel out to 5.87 Å, and opposed in all of the Os–Os pairs at 6.46 Å and in none at 6.99 Å. The spins form alternating (001) layers, 5.4 Å apart. The pairs that O bridges at over 140° are Os–O–Os at 3.81 Å (180°), all parallel.", "This is the lowest state found from eight collinear starts. The list's distances and energies, per Os, are from rougher runs with fewer k-points, on the structure relaxed from parallel spins. With the full k-points, and relaxed only where that promised a gain, this state lies 3.1 meV per Os below parallel spins. Relaxing this order promised next to no gain, so its structure is the one to which the parallel start relaxed. The list leaves out further states, from +31 up."]}}